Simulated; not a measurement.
{"formula": "Cu6ZnSi", "space_group": "P-6m2", "property": "optical response and colour of a metal", "method": {"name": "r²SCAN", "program": "dft", "known_error": "In our tests on 21 metals, its reflectance near 633 nm missed the measured one by 4 percentage points in the median, but by 19 to 28 in copper, TiN and AuAl₂, and in an earlier test by 38 in VN."}, "notes": ["The spectrum is that of independent particles, without local fields or spin–orbit coupling. The free electrons' damping isn't calculated, but taken as 0.1 eV. The transitions between bands are smeared by 0.1 eV, and their lifetimes, which would smooth peaks and dips, are left out.", "A reflectance is a flat surface's at normal incidence, and the colour is that of its mirror reflection in daylight. They and ε are means over polarisations. The film is free-standing and has that mean ε, and the sunlight is AM1.5G. The sphere is far smaller than the wavelength, and a value for a range is a mean over photon energy. The dip is the lowest clear local minimum from 390 to 750 nm, and its place is only rough.", "r²SCAN puts the filled d bands of Cu too high, so any transitions from them begin too low, in a true metal by some tenths of an eV.", "The lowest plasmon is taken as the first energy at which ε₁ rises through zero with an ε₂ under 2, or under 5 if that zero is sharp. The strongest peak of energy loss can lie far higher. Over 8 eV ε₁ often grazes zero, so the plasmon can be many eV wide, and another zero could have counted. Its energy hasn't been tested against measurement."], "structure": {"cell": {"a": 5.107, "c": 4.151}, "sites": [["Cu", "3j", 0.4985, 0.5015, 0], ["Cu", "3k", 0.8323, 0.1677, 0.5], ["Zn", "1a", 0, 0, 0], ["Si", "1d", "1/3", "2/3", 0.5]], "relaxed_in": "r²SCAN", "starting_structure": "a calculated one from the Alexandria database"}, "values": {"unscreened_plasma_energy_of_free_electrons_eV": 6.99, "least_unscreened_plasma_energy_over_polarisations_eV": 6.37, "polarisation_of_plasmon_and_onset": "along c", "lowest_plasmon_eV": 14.0, "interband_onset_eV": null, "reflectance_percent": {"450 nm": 49, "550 nm": 61, "633 nm": 76, "650 nm": 78}, "permittivity_at_633_nm": {"ε1": -13, "ε2": 8.1}, "dip_in_reflectance": {"wavelength_nm": 440, "reflectance_percent": 48}, "interband_ε2": {"0.5 eV": 67, "0.75 eV": 77, "1 eV": 54, "1.25 eV": 23, "1.5 eV": 12, "2 eV": 7.4, "3 eV": 10, "5 eV": 7.6}, "plasmonic_quality_−ε1/ε2_at_633_nm": 1.6, "colour_CIELAB": {"L*": 83, "a*": 2, "b*": 11, "C*": 11}, "sunlight_absorbed_by_an_opaque_piece_percent": 25, "daylight_through_a_10_nm_film_percent": 36, "width_of_hyperbolic_range_eV": 0.0, "absorption_of_a_small_sphere_in_water_um2_per_um3": {"400 to 700 nm": 23, "700 to 1350 nm": 2.1}, "mean_interband_ε2_from_800_to_2500_nm": 46}, "ground_state": {"method": "r²SCAN", "program": "dft", "energy_above_hull_meV_per_atom": 11, "magnetic_order": "none"}, "notes_on_the_results": {"notes": ["The free electrons' plasma energy is 6.99 eV (6.4 across c and 8.1 along c). The plasmon is given for light polarised along c, where the crystal conducts best. With the transitions between bands, the lowest plasmon lies at 14.00 eV, where that polarisation's ε₁ rises through zero and ε₂, with the free electrons' part, is 1.3.", "Up to 8 eV, the mean ε₂ of the transitions between bands has local peaks of 11 at 2.3 eV and 9.6 at 3.8 eV. For light polarised along c, the ε₂ of the transitions between bands is already over 1 at 0.3 eV, the lowest energy that is looked at, so no onset is given. A clear window, in which it stays under 1 just above the plasmon, is looked for only where the plasmon lies under 5 eV.", "At 633 nm, depending on the polarisation, it reflects 78% across c and 72% along c, a contrast of 6 points.", "Between 0.5 and 5 eV, a small sphere of it in water absorbs with its most prominent peak at 3.40 eV, where its cross-section for each volume is 47 μm² per μm³ and ε is −4.1 + 6.9i for the polarisation that absorbs most. By 5 eV that cross-section has risen further, to 64. The sphere's plasmon needs ε₁ near −3.5 and a small ε₂.", "From 3.48 eV to 3.68 eV, ε₁ is negative for one polarisation and positive for another. But to count as hyperbolic it has to be larger in size than ε₂ in both, and no such range is 0.05 eV wide. Within that stretch it comes nearest at 3.56 eV, where ε is 0.54 + 8.6i across c and −1.8 + 6.7i along c."]}, "run_times": {"this_property": ["r²SCAN single point with independent-particle optics (8 atoms, 891 k-points, 98 bands, k·p interpolation between the k-points): 73 s on 4 vCPUs (AMD EPYC)."]}}